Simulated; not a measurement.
{"formula": "RaAsF", "space_group": "Cmcm", "property": "electric field gradients and quadrupole couplings", "method": {"name": "r²SCAN+rVV10", "program": "dft", "known_error": "In our tests on 74 crystals, 83 quadrupole couplings of various elements lay typically 10% from the measured ones, and within 25% four times in five, though small ones can be far off."}, "notes": ["The gradients are for atoms at rest. Vzz is the tensor's principal value of largest size. A coupling is the size of eQVzz/h, for the isotope's tabulated quadrupole moment Q (Stone, IAEA, INDC(NDS)-0833, 2021).", "We haven't compared a gradient at Ra with measurement, so the known error doesn't cover it.", "The values leave out spin–orbit coupling.", "The remaining notes are on the crystal's structure and ground state.", "Nearly all the compounds of Ra from which the hull is built are copies of like elements' compounds, so a missing competing phase is likelier than usual."], "caution": "Some of these results are doubtful; see the notes after them.", "structure": {"cell": {"a": 4.662, "b": 15.078, "c": 4.313}, "sites": [["Ra", "4c", 0, 0.1483, 0.25], ["As", "4c", 0, 0.4569, 0.25], ["F", "4c", 0, 0.7428, 0.25]], "relaxed_in": "r²SCAN+rVV10", "starting_structure": "a guess, made by putting other elements into another crystal's structure, with its cell estimated from like compounds, by learned potentials and a fit to DFT's volumes"}, "values": {"sites": {"Ra": {"Vzz_1e21_V_per_m2": -2.33, "asymmetry": 0.58}, "As": {"Vzz_1e21_V_per_m2": 25.4, "asymmetry": 0.36, "Vzz_axis": "along c", "isotope": "75As", "quadrupole_coupling_size_MHz": 191, "highest_NQR_line_MHz": 97.4}, "F": {"Vzz_1e21_V_per_m2": 0.23, "asymmetry": 1.0}}}, "ground_state": {"method": "r²SCAN+rVV10", "program": "dft", "energy_above_hull_meV_per_atom": 0, "magnetic_order": "none"}, "notes_on_the_results": {"notes": ["By Löwdin's projections, As's p orbital along the axis of Vzz holds 0.89 electrons, and the two across it 1.30 each on average. These counts move charge from anions to cations, so they compare only between sites with like neighbours, and to about 0.03 electron. In our tests such counts followed large changes of a gradient, but not always those of about 10%.", "At Ra and F, a coarser mesh of k-points may change the gradient by up to a quarter, or by 0.04 × 10²¹ V/m² where it is small.", "Where the asymmetry is near 1, Vzz's sign and axis say little."]}, "run_times": {"this_property": ["r²SCAN+rVV10 single point with electric field gradients, 2 runs (6 atoms): 18 s (1,350 k-points) and 23 s (2,688 k-points) on 16 vCPUs (Intel Xeon).", "r²SCAN+rVV10 single point (6 atoms, 576 k-points): 52 s on 4 vCPUs (Intel Xeon).", "Together these used 14 vCPU-minutes."]}}